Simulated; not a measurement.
{"formula": "Ti3B3N", "space_group": "Cmcm", "property": "orbital make-up of the electronic states", "method": {"name": "r²SCAN, with Löwdin's projections of the states", "program": "our DFT code", "known_error": "In our tests on 61 crystals, our DFT code and VASP agreed within 0.05 eV on a centre and 1 point on a share nine times in ten, but another choice of orbitals often changes a share by 10 to 60% of itself, and typically moves a centre by 0.1 eV, or by 0.3 for an early metal's d and 0.7 for a metal's p."}, "notes": ["Our DFT code projects the states on free atoms' orbitals, made orthogonal by Löwdin's method, and our own script averages over energy, so counts and shares are approximate.", "A shell's centre is the mean energy of the middle 80% of its filled states, over all its element's atoms, and its marks are the means around their 10% and 90% points. Its count includes its share of the bonds, so a formally empty shell has one too.", "What a shell has below the lowest energy that is counted, as in the 2s bands of N, O and F, is left out, so its count can be short.", "Energies are from the Fermi level, and states are counted down to −12 eV. A shell may have gaps between its marks, so its centre is a mean and needn't be a level. Weight in a distant band can pull a mark far out, and the centre too.", "Densities of states are of both spins, and are converged to about 5%, except beside narrow peaks and in dips. Those at the Fermi level are averaged over about 0.1 eV, so beside a steep edge they take in its tail.", "The rest of the states lies in shells that aren't named, such as most elements' outer s, or in no orbital, as between the atoms. Most metals' empty p shells aren't projected on, so their neighbours' counts and shares take in part of that weight."], "values": {"filled_shells": {"Ti 3d": {"electrons_per_atom": 2.7, "centre_eV": -3.02, "lower_mark_eV": -6.8, "upper_mark_eV": -0.6}, "B 2p": {"electrons_per_atom": 2.6, "centre_eV": -4.6, "lower_mark_eV": -9.0, "upper_mark_eV": -2.2}, "N 2p": {"electrons_per_atom": 4.2, "centre_eV": -5.43, "lower_mark_eV": -6.8, "upper_mark_eV": -4.0}}, "states_at_the_fermi_level_per_eV_per_atom": 0.28, "mean_states_per_eV_per_atom_in_ranges_from_the_fermi_level": {"−1.5 to 0 eV": 0.26, "−0.3 to 0 eV": 0.24, "0 to 0.3 eV": 0.33, "0 to 1.5 eV": 0.4}, "shares_at_the_fermi_level_percent": {"Ti 3d": 87, "B 2p": 8, "N 2p": 3, "the rest": 3}, "states_at_the_fermi_level_per_eV_per_atom_of_its_element": {"Ti 3d": 0.56, "B 2p": 0.052, "N 2p": 0.05}}, "structure": {"cell": {"a": 3.179, "b": 27.504, "c": 3.015}, "sites": [["Ti", "4c", 0, 0.0477, 0.25], ["Ti", "4c", 0, 0.714, 0.25], ["Ti", "4c", 0, 0.8596, 0.25], ["B", "4c", 0, 0.4202, 0.25], ["B", "4c", 0, 0.484, 0.25], ["B", "4c", 0, 0.6133, 0.25], ["N", "4c", 0, 0.7875, 0.25]], "relaxed_in": "r²SCAN", "starting_structure": "a calculated one, made by putting other elements into a structure from the Materials Project or the Crystallography Open Database and relaxing it with the learned potential PET-OMat"}, "ground_state": {"method": "r²SCAN", "program": "our DFT code", "energy_above_hull_meV_per_atom": 20, "magnetic_order": "none"}, "notes_on_the_results": {"notes": ["Within 1.5 eV of the Fermi level the density of states, per eV and atom and averaged over about 0.1 eV, is highest (0.55) at the upper end of that range. Within 1.5 eV of the Fermi level it is lowest (0.21) at −1.05 eV."]}, "run_times": {"this_property": ["Our DFT code, r²SCAN single point with density of states (14 atoms, 1,452 k-points, 9,702-point k-mesh for the density of states): 65 s on 16 vCPUs (AMD EPYC)."]}}